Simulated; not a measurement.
{"formula": "OsSe2", "space_group": "Pa-3", "property": "relaxed structure and ground state", "method": {"name": "LAK", "program": "VASP 6.6.1", "in_general": "The crystal is relaxed with density functional theory in VASP, a plane-wave PAW code, using LAK, a meta-GGA functional, with spin. DFT starts from a learned potential's guess (PET-MAD or PET-OMat) where that lies near the starting structure, and from the starting structure too where the guess goes far. A few collinear magnetic orders are tried wherever a moment survives, and the relaxation keeps the starting symmetry unless such an order lowers it. All this is at 0 K, for perfectly ordered crystals, without zero-point energy, spin–orbit coupling, a Hubbard U or long-range dispersion forces. VASP gives the energies, forces and stresses, and our own optimiser moves the atoms and the cell, with the stress corrected for the finite cutoff."}, "structure": {"cell": {"a": 6.045}, "sites": [["Os", "4a", 0, 0, 0], ["Se", "8c", 0.3802, 0.3802, 0.3802]], "relaxed_in": "LAK", "starting_structure": "a measured one from the Crystallography Open Database", "before_relaxation": {"space_group": "Pa-3", "cell": {"a": 5.946}, "sites": [["Os", "4a", 0, 0, 0], ["Se", "8c", 0.382, 0.382, 0.382]]}}, "values": {"volume_Å3_per_atom": 18.41, "density_g_per_cm3": 10.47, "formation_energy_eV_per_atom": -0.17, "band_gap_eV": 0.34, "least_direct_gap_eV": 0.55, "magnetic_order": "none"}, "measured": ["Measured at an unlisted temperature: a = 5.946 Å (Stassen and Heyding, Canadian Journal of Chemistry, 1968; COD 9012407). The relaxed volume is 5.1% larger. In the measured cell, the relaxed fractional coordinates put every atom within 0.02 Å of its measured place."], "notes_on_the_results": {"notes": ["Relaxed OsSe₂: space group Pa-3, 12 atoms in the primitive cell, 18.41 Å³ per atom, 10.47 g/cm³", "Neighbours: Os has 6 Se at 2.52 Å [OsSe₆ octahedron, angles 85 to 95°]. Se has 1 Se at 2.51 Å and 3 Os at 2.52 Å.", "Formation energy: −0.170 eV per atom, from hcp Os (space group P6_3/mmc) and trigonal Se (space group P3_121).", "Magnetism: no moments survive from a start with parallel spins.", "Band gap (LAK): 0.34 eV, indirect, from a point near k = (0.43, 0, 0) to Γ. The least direct gap is 0.55 eV, at Γ. Here k is in the reciprocal axes of the conventional cell."]}, "run_times": {"this_calculation": ["VASP, LAK single point, 3 runs (12 atoms): from 88 s (3×3×3 k-mesh, spin-polarised, light settings) to 2.2 min (128 k-points) on 4 vCPUs (AMD EPYC), summing to 5.5 min.", "The learned potential PET-OMat, finite-difference Hessian to precondition DFT's relaxation (12 atoms): 9 s on 4 vCPUs (AMD EPYC).", "VASP, LAK relaxation (12 atoms, 54 k-points, 4 steps): 4.5 min on 4 vCPUs (AMD EPYC).", "VASP, LAK single point with band energies (12 atoms, 5×5×5 k-mesh, bands at 76 k-points): 8.1 min on 4 vCPUs (AMD EPYC).", "Together these used 73 vCPU-minutes."]}}